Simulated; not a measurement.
{"formula": "MoFeSb", "space_group": "F-43m", "property": "magnetic ground state among collinear orders", "method": {"name": "r²SCAN", "program": "dft", "known_error": "On metals with no moment on V to Ni or in an f shell in our tests, it told rightly whether a magnet has a net moment or is an antiferromagnet in 4 of 7, gave moments to 7 of 18 that have no magnetic order, and made weak magnets' moments several times too large. Its competing phases and elements may have used any of our builds. Put on one zero, their energies agreed within 0.13 meV per atom in nine of ten, but about one magnetic run in fifty ended in another state."}, "notes": ["The moments are spins alone, and a site's is that within a sphere whose radius is about 0.4 of its atom's shortest bond.", "The values with spin–orbit coupling rest on a further run, with no atom moved and the spins started along c. All the others leave it out.", "The polarisation is averaged over about 0.1 eV.", "Moments that are too large can reverse the polarisation's sign, as they do in iron.", "r²SCAN puts the magnetic metals Cr, Fe and Co too low in energy beside many of their compounds, so one that has been made can seem unstable, most of all where that element is among its competing phases.", "In our tests r²SCAN made most magnetic metals' net moments too large, a few by over half. A weak moment can be several times too large, and even a large one may not be real."], "caution": "Some of these results are doubtful; see the notes after them.", "values": {"magnetic_order": "ferromagnetic", "kind_of_order_is_decided_in_this_method": true, "net_moment_μB_per_formula_unit": 0.94, "magnetisation_T": 0.22, "site_moments_μB": {"Mo": 0.66, "Fe": 0.13}, "spin_polarisation_at_fermi_level_percent": 85, "with_spin_orbit": {"sizes_of_spin_moments_μB": {"Mo": 0.66}, "net_spin_moment_μB_per_formula_unit": 0.93}, "without_it_on_the_same_k_points": {"sizes_of_spin_moments_μB": {"Mo": 0.66}, "net_spin_moment_μB_per_formula_unit": 0.94}, "list_of_orders": [{"order": "parallel spins", "energy_meV_per_magnetic_atom": 0}, {"order": "spins opposed in 2/3 of the Mo–Mo pairs at 4.14 Å and none at 5.86 Å (0.5 μB on Mo and no moment on Fe)", "energy_meV_per_magnetic_atom": 16.4}, {"order": "spins opposed in all of the Fe–Mo pairs at 2.54 Å, 1/3 of the Mo–Mo pairs at 4.14 Å and 1/3 at 5.86 Å", "energy_meV_per_magnetic_atom": 18.1}]}, "structure": {"cell": {"a": 5.856}, "sites": [["Mo", "4a", 0, 0, 0], ["Fe", "4c", 0.25, 0.25, 0.25], ["Sb", "4b", 0.5, 0.5, 0.5]], "relaxed_in": "r²SCAN", "starting_structure": "a calculated one from the Open Quantum Materials Database"}, "ground_state": {"method": "r²SCAN", "program": "dft", "energy_above_hull_meV_per_atom": 229}, "notes_on_the_results": {"notes": ["By their coarse meshes of k-points, the list's energies can be several meV off.", "This is the lowest state found from 11 collinear starts. The list's distances and energies, per Mo, are from rougher runs with fewer k-points, on the structure relaxed from parallel spins. With the two compared states relaxed and with the full k-points, the best other state lies 18.9 meV per Mo higher. The list leaves out further states, from +32 up."]}}